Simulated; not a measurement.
{"formula": "MnS2", "space_group": "R-3m", "property": "magnetic ground state among collinear orders", "method": {"name": "r²SCAN+rVV10", "program": "dft", "known_error": "On insulators without a U in our tests, it told rightly whether a magnet has a net moment or is an antiferromagnet in 124 of 135, missed measured ordered moments by 0.4 μB on average, and gave an order to 9 of 22 that really have none. Its competing phases and elements may have used any of our builds. Put on one zero, their energies agreed within 0.13 meV per atom in nine of ten, but about one magnetic run in fifty ended in another state."}, "notes": ["The moments are spins alone, and a site's is that within a sphere whose radius is about 0.4 of its atom's shortest bond.", "A label such as S1 counts that element's sites, in the structure's order.", "Without a U, the gap in r²SCAN+rVV10 of a compound with moments on an open d shell can be several times too narrow."], "caution": "Some of these results are doubtful; see the notes after them.", "values": {"magnetic_order": "antiferromagnetic", "kind_of_order_is_decided_in_this_method": false, "net_moment_μB_per_formula_unit": 0.0, "site_moments_μB": {"Mn": [3.0, -3.0], "S1": [0.08, -0.08], "S2": [0.08, -0.08]}, "list_of_orders": [{"order": "the ground state's order (spins opposed in none of the Mn–Mn pairs at 3.36 Å, all at 5.63 Å and all at 6.06 Å)", "energy_meV_per_magnetic_atom": -0.8}, {"order": "spins opposed in none of the Mn–Mn pairs at 3.36 Å, none at 5.63 Å and all at 6.06 Å", "energy_meV_per_magnetic_atom": -0.7}, {"order": "spins opposed in none of the Mn–Mn pairs at 3.36 Å, all at 5.63 Å and none at 6.06 Å", "energy_meV_per_magnetic_atom": -0.1}, {"order": "parallel spins", "energy_meV_per_magnetic_atom": 0}]}, "structure": {"cell": {"a": 3.355, "c": 34.104}, "sites": [["Mn", "6c", 0, 0, 0.0825], ["S", "6c", 0, 0, 0.2124], ["S", "6c", 0, 0, 0.3776]], "relaxed_in": "r²SCAN+rVV10", "starting_structure": "a calculated one from the Open Quantum Materials Database"}, "ground_state": {"method": "r²SCAN+rVV10", "program": "dft", "energy_above_hull_meV_per_atom": 0}, "notes_on_the_results": {"notes": ["By their coarse meshes of k-points, the list's energies can be several meV off.", "The magnetic order is undecided, since the lowest states are too close to rank with confidence. One of them has a net moment of 3.0 μB per formula unit, and the values are for another. Spins are parallel out to 3.35 Å, and opposed in all of the Mn–Mn pairs at 5.63 Å and in none at 5.81 Å. The spins form alternating (001) layers, 5.7 Å apart.", "This is the lowest state found from 15 collinear starts. The list's distances and energies, per Mn, are from rougher runs with fewer k-points, on the structure relaxed from parallel spins. With the two compared states relaxed and with the full k-points, this state lies 0.9 meV per Mn below parallel spins. The gap depends on the order: in r²SCAN+rVV10 and on the same k-points, another state, with a net moment of 3.0 μB per formula unit, has a gap that is 0.28 eV narrower. The list leaves out further states, from +24 up."]}}